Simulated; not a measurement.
{"series": "dissociative adsorption, as the crystal changes (reaction: SiH₄(g) → SiH₃* + H*; face: (111)A-2×2; cover of the other sites: none; site: two bonded surface atoms)", "what_changes": "the crystal", "about": "These values are gathered from the members' own records, and the series may have further members that aren't given here. A pair of members is compared in the methods that have both. The methods disagree on it if two put it in opposite orders, each by more than any stated margin, and it's otherwise too close to tell if one is within that margin. Signs are counted likewise. A percentage is null where the mean size is within the margin. Agreement between methods doesn't show that they're right.", "quantities": [{"quantity": "the barrier from the lowest earlier minimum on the surface to the saddle, in eV", "methods_and_checks": ["Plane-wave PAW DFT on slabs in the DFT code, with no zero-point terms. A learned potential proposed the structures, r²SCAN+rVV10 converged them, and any other method is a single point on those. This sort of step missed our check against measurements. Against 3 measured activation energies of hydrides' and HCl's sticking on Si(001) and Ge(001), with zero-point terms added and the lowest of our mechanisms for each, r²SCAN+rVV10 was off by 0.33 eV on average (98% of their mean size), and too low in each. On the same structures the error was 0.26 eV (77%) in HSE06-D3(BJ), 0.21 eV (62%) in rev-vdW-DF2, 0.19 eV (57%) in RPBE. An apparent activation energy of sticking is only a rough measure of the saddle's energy from the gas. RPBE has no dispersion term, so can put a state that dispersion binds, as it does a large adsorbed molecule, far too high. The methods' agreement is therefore also counted without it."], "members": [{"member": "GaAs, at two bonded surface atoms (bare Ga and bare As)", "note": "Its own record lists a doubt. Its reaction energy is for the product in which SiH₃ goes to the Ga atom and H to the As atom, and its other values are for a path on which SiH₃ goes to the As atom and H to the Ga atom.", "r²SCAN+rVV10": 0.93, "HSE06-D3(BJ)": 0.92, "rev-vdW-DF2": 1.11, "RPBE": 1.27, "ωB97M-V": 1.12}, {"member": "InP, at two bonded surface atoms (bare In and bare P)", "note": "Its reaction energy is for the product in which SiH₃ goes to the In atom and H to the P atom, and its other values are for a path on which SiH₃ goes to the P atom and H to the In atom.", "r²SCAN+rVV10": 1.01, "HSE06-D3(BJ)": 0.97, "rev-vdW-DF2": 1.05, "RPBE": 1.16, "ωB97M-V": 1.21}], "agreement": {"margin": 0.03, "all methods but RPBE": {"on_each_member's_sign": {"agree": 2, "disagree": 0}, "on_each_pair's_order": {"agree": 0, "disagree": 1}}, "all methods": {"on_each_member's_sign": {"agree": 2, "disagree": 0}, "on_each_pair's_order": {"agree": 0, "disagree": 1}}, "HSE06-D3(BJ) against r²SCAN+rVV10": {"on_each_member's_sign": {"agree": 2, "disagree": 0}, "on_each_pair's_order": {"agree": 1, "disagree": 0}, "mean_difference": -0.025, "mean_absolute_difference_as_percent_of_the_mean_size": 2.6, "mean_absolute_difference_in_changes_between_members_as_percent_of_their_mean_size": 37.5}, "rev-vdW-DF2 against r²SCAN+rVV10": {"on_each_member's_sign": {"agree": 2, "disagree": 0}, "on_each_pair's_order": {"agree": 0, "disagree": 1}, "mean_difference": 0.11, "mean_absolute_difference_as_percent_of_the_mean_size": 11.3, "mean_absolute_difference_in_changes_between_members_as_percent_of_their_mean_size": 175.0}, "ωB97M-V against r²SCAN+rVV10": {"on_each_member's_sign": {"agree": 2, "disagree": 0}, "on_each_pair's_order": {"agree": 1, "disagree": 0}, "mean_difference": 0.195, "mean_absolute_difference_as_percent_of_the_mean_size": 20.1, "mean_absolute_difference_in_changes_between_members_as_percent_of_their_mean_size": 12.5}, "RPBE against r²SCAN+rVV10": {"on_each_member's_sign": {"agree": 2, "disagree": 0}, "on_each_pair's_order": {"agree": 0, "disagree": 1}, "mean_difference": 0.245, "mean_absolute_difference_as_percent_of_the_mean_size": 25.3, "mean_absolute_difference_in_changes_between_members_as_percent_of_their_mean_size": 237.5}}}, {"quantity": "the largest rise on the whole way from the reactants to the products, any desorption included, in eV", "methods_and_checks": ["Plane-wave PAW DFT on slabs in the DFT code, with no zero-point terms. A learned potential proposed the structures, r²SCAN+rVV10 converged them, and any other method is a single point on those. This sort of step missed our check against measurements. Against 3 measured activation energies of hydrides' and HCl's sticking on Si(001) and Ge(001), with zero-point terms added and the lowest of our mechanisms for each, r²SCAN+rVV10 was off by 0.33 eV on average (98% of their mean size), and too low in each. On the same structures the error was 0.26 eV (77%) in HSE06-D3(BJ), 0.21 eV (62%) in rev-vdW-DF2, 0.19 eV (57%) in RPBE. An apparent activation energy of sticking is only a rough measure of the saddle's energy from the gas. RPBE has no dispersion term, so can put a state that dispersion binds, as it does a large adsorbed molecule, far too high. The methods' agreement is therefore also counted without it."], "members": [{"member": "GaAs, at two bonded surface atoms (bare Ga and bare As)", "note": "Its own record lists a doubt. Its reaction energy is for the product in which SiH₃ goes to the Ga atom and H to the As atom, and its other values are for a path on which SiH₃ goes to the As atom and H to the Ga atom.", "r²SCAN+rVV10": 0.93, "HSE06-D3(BJ)": 0.92, "rev-vdW-DF2": 1.11, "RPBE": 1.4, "ωB97M-V": 1.12}, {"member": "InP, at two bonded surface atoms (bare In and bare P)", "note": "Its reaction energy is for the product in which SiH₃ goes to the In atom and H to the P atom, and its other values are for a path on which SiH₃ goes to the P atom and H to the In atom.", "r²SCAN+rVV10": 1.01, "HSE06-D3(BJ)": 0.97, "rev-vdW-DF2": 1.05, "RPBE": 1.27, "ωB97M-V": 1.21}], "agreement": {"margin": 0.03, "all methods but RPBE": {"on_each_member's_sign": {"agree": 2, "disagree": 0}, "on_each_pair's_order": {"agree": 0, "disagree": 1}}, "all methods": {"on_each_member's_sign": {"agree": 2, "disagree": 0}, "on_each_pair's_order": {"agree": 0, "disagree": 1}}, "HSE06-D3(BJ) against r²SCAN+rVV10": {"on_each_member's_sign": {"agree": 2, "disagree": 0}, "on_each_pair's_order": {"agree": 1, "disagree": 0}, "mean_difference": -0.025, "mean_absolute_difference_as_percent_of_the_mean_size": 2.6, "mean_absolute_difference_in_changes_between_members_as_percent_of_their_mean_size": 37.5}, "rev-vdW-DF2 against r²SCAN+rVV10": {"on_each_member's_sign": {"agree": 2, "disagree": 0}, "on_each_pair's_order": {"agree": 0, "disagree": 1}, "mean_difference": 0.11, "mean_absolute_difference_as_percent_of_the_mean_size": 11.3, "mean_absolute_difference_in_changes_between_members_as_percent_of_their_mean_size": 175.0}, "ωB97M-V against r²SCAN+rVV10": {"on_each_member's_sign": {"agree": 2, "disagree": 0}, "on_each_pair's_order": {"agree": 1, "disagree": 0}, "mean_difference": 0.195, "mean_absolute_difference_as_percent_of_the_mean_size": 20.1, "mean_absolute_difference_in_changes_between_members_as_percent_of_their_mean_size": 12.5}, "RPBE against r²SCAN+rVV10": {"on_each_member's_sign": {"agree": 2, "disagree": 0}, "on_each_pair's_order": {"agree": 0, "disagree": 1}, "mean_difference": 0.365, "mean_absolute_difference_as_percent_of_the_mean_size": 37.6, "mean_absolute_difference_in_changes_between_members_as_percent_of_their_mean_size": 262.5}}}, {"quantity": "the saddle's energy from the gas, in eV", "methods_and_checks": ["Plane-wave PAW DFT on slabs in the DFT code, with no zero-point terms. A learned potential proposed the structures, r²SCAN+rVV10 converged them, and any other method is a single point on those. This sort of step missed our check against measurements. Against 3 measured activation energies of hydrides' and HCl's sticking on Si(001) and Ge(001), with zero-point terms added and the lowest of our mechanisms for each, r²SCAN+rVV10 was off by 0.33 eV on average (98% of their mean size), and too low in each. On the same structures the error was 0.26 eV (77%) in HSE06-D3(BJ), 0.21 eV (62%) in rev-vdW-DF2, 0.19 eV (57%) in RPBE. An apparent activation energy of sticking is only a rough measure of the saddle's energy from the gas. RPBE has no dispersion term, so can put a state that dispersion binds, as it does a large adsorbed molecule, far too high. The methods' agreement is therefore also counted without it."], "members": [{"member": "GaAs, at two bonded surface atoms (bare Ga and bare As)", "note": "Its own record lists a doubt. Its reaction energy is for the product in which SiH₃ goes to the Ga atom and H to the As atom, and its other values are for a path on which SiH₃ goes to the As atom and H to the Ga atom.", "r²SCAN+rVV10": 0.7, "HSE06-D3(BJ)": 0.59, "rev-vdW-DF2": 0.91, "RPBE": 1.4, "ωB97M-V": 0.85}, {"member": "InP, at two bonded surface atoms (bare In and bare P)", "note": "Its reaction energy is for the product in which SiH₃ goes to the In atom and H to the P atom, and its other values are for a path on which SiH₃ goes to the P atom and H to the In atom.", "r²SCAN+rVV10": 0.76, "HSE06-D3(BJ)": 0.65, "rev-vdW-DF2": 0.85, "RPBE": 1.27, "ωB97M-V": 0.93}], "agreement": {"margin": 0.03, "all methods but RPBE": {"on_each_member's_sign": {"agree": 2, "disagree": 0}, "on_each_pair's_order": {"agree": 0, "disagree": 1}}, "all methods": {"on_each_member's_sign": {"agree": 2, "disagree": 0}, "on_each_pair's_order": {"agree": 0, "disagree": 1}}, "HSE06-D3(BJ) against r²SCAN+rVV10": {"on_each_member's_sign": {"agree": 2, "disagree": 0}, "on_each_pair's_order": {"agree": 1, "disagree": 0}, "mean_difference": -0.11, "mean_absolute_difference_as_percent_of_the_mean_size": 15.1, "mean_absolute_difference_in_changes_between_members_as_percent_of_their_mean_size": 0.0}, "rev-vdW-DF2 against r²SCAN+rVV10": {"on_each_member's_sign": {"agree": 2, "disagree": 0}, "on_each_pair's_order": {"agree": 0, "disagree": 1}, "mean_difference": 0.15, "mean_absolute_difference_as_percent_of_the_mean_size": 20.5, "mean_absolute_difference_in_changes_between_members_as_percent_of_their_mean_size": 200.0}, "ωB97M-V against r²SCAN+rVV10": {"on_each_member's_sign": {"agree": 2, "disagree": 0}, "on_each_pair's_order": {"agree": 1, "disagree": 0}, "mean_difference": 0.16, "mean_absolute_difference_as_percent_of_the_mean_size": 21.9, "mean_absolute_difference_in_changes_between_members_as_percent_of_their_mean_size": 33.3}, "RPBE against r²SCAN+rVV10": {"on_each_member's_sign": {"agree": 2, "disagree": 0}, "on_each_pair's_order": {"agree": 0, "disagree": 1}, "mean_difference": 0.605, "mean_absolute_difference_as_percent_of_the_mean_size": 82.9, "mean_absolute_difference_in_changes_between_members_as_percent_of_their_mean_size": 316.7}}}, {"quantity": "the adsorption energy, in eV", "methods_and_checks": ["Plane-wave PAW DFT on slabs in the DFT code, with no zero-point terms. A learned potential proposed the structures, r²SCAN+rVV10 converged them, and any other method is a single point on those. This sort of step missed our check against measurements. Against 3 measured activation energies of hydrides' and HCl's sticking on Si(001) and Ge(001), with zero-point terms added and the lowest of our mechanisms for each, r²SCAN+rVV10 was off by 0.33 eV on average (98% of their mean size), and too low in each. On the same structures the error was 0.26 eV (77%) in HSE06-D3(BJ), 0.21 eV (62%) in rev-vdW-DF2, 0.19 eV (57%) in RPBE. An apparent activation energy of sticking is only a rough measure of the saddle's energy from the gas. RPBE has no dispersion term, so can put a state that dispersion binds, as it does a large adsorbed molecule, far too high. The methods' agreement is therefore also counted without it."], "members": [{"member": "GaAs, at two bonded surface atoms (bare Ga and bare As)", "note": "Its own record lists a doubt. Its reaction energy is for the product in which SiH₃ goes to the Ga atom and H to the As atom, and its other values are for a path on which SiH₃ goes to the As atom and H to the Ga atom.", "r²SCAN+rVV10": -0.23, "HSE06-D3(BJ)": -0.33, "rev-vdW-DF2": -0.19, "RPBE": 0.13, "ωB97M-V": -0.27}, {"member": "InP, at two bonded surface atoms (bare In and bare P)", "note": "Its reaction energy is for the product in which SiH₃ goes to the In atom and H to the P atom, and its other values are for a path on which SiH₃ goes to the P atom and H to the In atom.", "r²SCAN+rVV10": -0.24, "HSE06-D3(BJ)": -0.32, "rev-vdW-DF2": -0.2, "RPBE": 0.11, "ωB97M-V": -0.28}], "agreement": {"margin": 0.03, "all methods but RPBE": {"on_each_member's_sign": {"agree": 2, "disagree": 0}, "on_each_pair's_order": {"agree": 0, "disagree": 0, "too_close_to_tell": 1}}, "all methods": {"on_each_member's_sign": {"agree": 0, "disagree": 2}, "on_each_pair's_order": {"agree": 0, "disagree": 0, "too_close_to_tell": 1}}, "HSE06-D3(BJ) against r²SCAN+rVV10": {"on_each_member's_sign": {"agree": 2, "disagree": 0}, "on_each_pair's_order": {"agree": 0, "disagree": 0, "too_close_to_tell": 1}, "mean_difference": -0.09, "mean_absolute_difference_as_percent_of_the_mean_size": 38.3, "mean_absolute_difference_in_changes_between_members_as_percent_of_their_mean_size": null}, "rev-vdW-DF2 against r²SCAN+rVV10": {"on_each_member's_sign": {"agree": 2, "disagree": 0}, "on_each_pair's_order": {"agree": 0, "disagree": 0, "too_close_to_tell": 1}, "mean_difference": 0.04, "mean_absolute_difference_as_percent_of_the_mean_size": 17.0, "mean_absolute_difference_in_changes_between_members_as_percent_of_their_mean_size": null}, "ωB97M-V against r²SCAN+rVV10": {"on_each_member's_sign": {"agree": 2, "disagree": 0}, "on_each_pair's_order": {"agree": 0, "disagree": 0, "too_close_to_tell": 1}, "mean_difference": -0.04, "mean_absolute_difference_as_percent_of_the_mean_size": 17.0, "mean_absolute_difference_in_changes_between_members_as_percent_of_their_mean_size": null}, "RPBE against r²SCAN+rVV10": {"on_each_member's_sign": {"agree": 0, "disagree": 2}, "on_each_pair's_order": {"agree": 0, "disagree": 0, "too_close_to_tell": 1}, "mean_difference": 0.355, "mean_absolute_difference_as_percent_of_the_mean_size": 151.1, "mean_absolute_difference_in_changes_between_members_as_percent_of_their_mean_size": null}}}, {"quantity": "the reaction energy, in eV", "methods_and_checks": ["Plane-wave PAW DFT on slabs in the DFT code, with no zero-point terms. A learned potential proposed the structures, r²SCAN+rVV10 converged them, and any other method is a single point on those. This sort of step missed our check against measurements. Against 3 measured activation energies of hydrides' and HCl's sticking on Si(001) and Ge(001), with zero-point terms added and the lowest of our mechanisms for each, r²SCAN+rVV10 was off by 0.33 eV on average (98% of their mean size), and too low in each. On the same structures the error was 0.26 eV (77%) in HSE06-D3(BJ), 0.21 eV (62%) in rev-vdW-DF2, 0.19 eV (57%) in RPBE. An apparent activation energy of sticking is only a rough measure of the saddle's energy from the gas. RPBE has no dispersion term, so can put a state that dispersion binds, as it does a large adsorbed molecule, far too high. The methods' agreement is therefore also counted without it."], "members": [{"member": "GaAs, at two bonded surface atoms (bare Ga and bare As)", "note": "Its own record lists a doubt. Its reaction energy is for the product in which SiH₃ goes to the Ga atom and H to the As atom, and its other values are for a path on which SiH₃ goes to the As atom and H to the Ga atom.", "r²SCAN+rVV10": -0.13, "HSE06-D3(BJ)": -0.25, "rev-vdW-DF2": 0.06, "RPBE": 0.34, "ωB97M-V": -0.09}, {"member": "InP, at two bonded surface atoms (bare In and bare P)", "note": "Its reaction energy is for the product in which SiH₃ goes to the In atom and H to the P atom, and its other values are for a path on which SiH₃ goes to the P atom and H to the In atom.", "r²SCAN+rVV10": -0.43, "HSE06-D3(BJ)": -0.57, "rev-vdW-DF2": -0.29, "RPBE": -0.08, "ωB97M-V": -0.44}], "agreement": {"margin": 0.03, "all methods but RPBE": {"on_each_member's_sign": {"agree": 1, "disagree": 1}, "on_each_pair's_order": {"agree": 1, "disagree": 0}}, "all methods": {"on_each_member's_sign": {"agree": 1, "disagree": 1}, "on_each_pair's_order": {"agree": 1, "disagree": 0}}, "HSE06-D3(BJ) against r²SCAN+rVV10": {"on_each_member's_sign": {"agree": 2, "disagree": 0}, "on_each_pair's_order": {"agree": 1, "disagree": 0}, "mean_difference": -0.13, "mean_absolute_difference_as_percent_of_the_mean_size": 46.4, "mean_absolute_difference_in_changes_between_members_as_percent_of_their_mean_size": 6.7}, "rev-vdW-DF2 against r²SCAN+rVV10": {"on_each_member's_sign": {"agree": 1, "disagree": 1}, "on_each_pair's_order": {"agree": 1, "disagree": 0}, "mean_difference": 0.165, "mean_absolute_difference_as_percent_of_the_mean_size": 58.9, "mean_absolute_difference_in_changes_between_members_as_percent_of_their_mean_size": 16.7}, "ωB97M-V against r²SCAN+rVV10": {"on_each_member's_sign": {"agree": 2, "disagree": 0}, "on_each_pair's_order": {"agree": 1, "disagree": 0}, "mean_difference": 0.015, "mean_absolute_difference_as_percent_of_the_mean_size": 8.9, "mean_absolute_difference_in_changes_between_members_as_percent_of_their_mean_size": 16.7}, "RPBE against r²SCAN+rVV10": {"on_each_member's_sign": {"agree": 1, "disagree": 1}, "on_each_pair's_order": {"agree": 1, "disagree": 0}, "mean_difference": 0.41, "mean_absolute_difference_as_percent_of_the_mean_size": 146.4, "mean_absolute_difference_in_changes_between_members_as_percent_of_their_mean_size": 40.0}}}]}